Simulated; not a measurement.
{"formula": "(NH4)2TiP4O13", "space_group": "P-1", "property": "Bader charges", "method": {"name": "r²SCAN+rVV10, with Bader's analysis of the density", "program": "our DFT code", "known_error": "In our tests on over 100 crystals, our DFT code's and VASP's mean charges of an element differed by 0.01 e in the median, and by about 0.3 e at most, in perchlorates, where our DFT code's match a calculation with all the electrons."}, "notes": ["Sites are numbered by element in the order of the structure's list, and are given only where an element's atoms differ by 0.05 e or more.", "A Bader charge is not an oxidation state: in a salt it's usually smaller, and in an alloy it also counts how the atoms share the space.", "Our own script averages the atoms' charges, and gives any maximum of the density on a bond between two like atoms of a non-metal or metalloid to those atoms.", "The remaining notes are on the crystal's structure and ground state.", "In a wide-gap oxide of Ti, V, Nb, Ta, Mo or W, the gap in r²SCAN+rVV10 is typically 0 to 15% below the measured edge of absorption, by our tests."], "values": {"mean_charges_e": {"N": -1.17, "H": 0.51, "Ti": 2.46, "P": 3.87, "O": -1.51}, "charges_of_unlike_sites_e": {"O1": -1.47, "O2": -1.6, "O3": -1.47, "O4": -1.45, "O5": -1.47, "O6": -1.52, "O7": -1.53, "O8": -1.45, "O9": -1.45, "O10": -1.52, "O11": -1.6, "O12": -1.52, "O13": -1.6}, "mean_basin_volumes_Å3": {"N": 15.4, "H": 2.6, "Ti": 6.7, "P": 2.9, "O": 16.1}}, "structure": {"cell": {"a": 5.052, "b": 7.901, "c": 14.753, "alpha": 83.38, "beta": 83.65, "gamma": 80.92}, "sites": [["N", "2i", 0.1795, 0.2377, 0.4943], ["N", "2i", 0.2392, 0.1659, 0.9658], ["H", "2i", 0.2377, 0.1146, 0.5247], ["H", "2i", 0.2141, 0.2454, 0.9068], ["H", "2i", -0.0134, 0.2851, 0.5201], ["H", "2i", 0.1894, 0.2348, 0.4251], ["H", "2i", 0.2678, 0.0396, 0.9509], ["H", "2i", 0.0646, 0.1855, 0.0093], ["H", "2i", 0.3202, 0.3095, 0.5088], ["H", "2i", 0.4032, 0.1876, 0.9962], ["Ti", "2i", 0.0473, 0.4417, 0.2395], ["P", "2i", 0.1812, 0.8311, 0.212], ["P", "2i", 0.1839, 0.9128, 0.6888], ["P", "2i", 0.3875, 0.7214, 0.8577], ["P", "2i", 0.4762, 0.5961, 0.344], ["O", "2i", 0.0235, 0.2107, 0.2992], ["O", "2i", 0.0237, 0.0996, 0.7046], ["O", "2i", 0.0643, 0.6774, 0.1866], ["O", "2i", 0.2263, 0.5832, 0.8367], ["O", "2i", 0.2218, 0.4661, 0.6647], ["O", "2i", 0.2328, 0.9645, 0.1376], ["O", "2i", 0.2897, 0.8011, 0.9444], ["O", "2i", 0.3254, 0.4589, 0.3147], ["O", "2i", 0.3141, 0.3518, 0.1459], ["O", "2i", 0.3465, 0.9266, 0.6001], ["O", "2i", 0.3617, 0.8699, 0.7727], ["O", "2i", 0.367, 0.6581, 0.4336], ["O", "2i", 0.4429, 0.754, 0.2619]], "relaxed_in": "r²SCAN+rVV10", "starting_structure": "a calculated one from the Materials Project"}, "ground_state": {"method": "r²SCAN+rVV10", "program": "our DFT code", "energy_above_hull_meV_per_atom": 0, "magnetic_order": "none"}, "notes_on_the_results": {"notes": ["The basins leave out 3% of the cell, where the density is under 0.001 electrons per bohr³."]}, "run_times": {"this_property": ["Our DFT code, r²SCAN+rVV10 single point with Bader charges (56 atoms, 80 k-points): 64 s on 16 vCPUs (AMD EPYC)."]}}